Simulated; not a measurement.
{"title": "A matched pair for the selective deposition of HfO₂: HfCl₄, with BuSH as the inhibitor, on Cu(111) and on hydroxylated Si₃N₄", "precursor": "HfCl₄ [hafnium tetrachloride]", "inhibitor": "BuSH [butanethiol]", "co-reactant": "H₂O [water]", "series": ["Selective deposition: HfCl₄ [hafnium tetrachloride], after each inhibitor, on two surfaces. The first is bare Cu(111), and the second is β-Si₃N₄(0001) with 6.0 OH and 6.0 NH per nm²", "Selective deposition: HfCl₄ [hafnium tetrachloride], after BuSH [butanethiol], on two surfaces. The first is bare Cu(111), and the second is each member in turn"], "method": "Plane-wave PAW DFT, on periodic slabs. Learned potentials quenched any glass and proposed the poses and paths, and r²SCAN+rVV10 refined the lowest, so it gives the structures, bond lengths and charges. The other functionals' energies are single points on those structures, with hybrids only where the slab has a gap. A lower pose or path may exist, and only a few sorts of first reaction were searched. On a layer those were up to three sorts at what is left of the surface, and one attack on the inhibitor.", "known_errors": "Such calculations failed our test of whether they predict a measured selectivity. A kinetic rule, which we fixed beforehand, turned their energies into a call of growth on one surface, on the other, or with no selectivity. It was right for 22 of 50 published cases (44%), where always saying “no selectivity” is right for 25. Of the 25 selective cases it got 6 and had 3 backwards, and it called 9 of the other 25 selective. Where all the functionals agreed it was right for 19 of 38. On 24 further cases it got 11, as does that same guess. This tests the slabs, the energies and that rule together, and says nothing of any one energy's accuracy. The simpler comparisons of rates that are given here weren't tested themselves, and neither they nor the methods' agreement should be read as a forecast of whether or where a film grows. Each surface is one small, ideal patch, which is taken to stay as it is. A rate is that of the most reactive site that was found, however scarce, so a face with few such sites can seem as reactive as one with many. Steps, grain boundaries, dirt, later reactions, the precursor's decomposition in the gas and the growth of nuclei are left out, so a ratio of first steps' rates isn't a film's selectivity. This method's transition states missed our check against measurements: r²SCAN+rVV10 put 18 of 19, mostly of small molecules on silicon and metals, lower against the gas than experiments do, and was off by 0.38 eV on average (76% of their mean size, or 3.7 decades in a rate at 250 °C), and rev-vdW-DF2 by 0.30 eV (59%). A second check judged r²SCAN+rVV10's mean errors by pass marks that we fixed beforehand. Its measurements are mostly of small molecules, and its desorptions mostly of weakly bound ones, near 200 K. The 55 free-energy barriers to desorption from metals were 22% off, mostly too high, which passes, but is no better than guessing one value for all (rev-vdW-DF2 was 30% off, mostly too low, and misses). Without Au and Ag r²SCAN+rVV10's error is 32%, which would miss. The 31 on bare oxides and graphite were 18% off, which passes (rev-vdW-DF2 was 29% off, and misses). The 20 prefactors of desorption were 1.5 decades off, mostly too high, which only just passes, but is no better than guessing one value for all. The 16 free-energy barriers to a first reaction on metals were 26% off, mostly too low, which misses (rev-vdW-DF2 was 26% off, mostly too low, and misses). The 14 free-energy barriers to a layer's decomposition on metals were 51% off, mostly too high, which misses, and is no better than guessing one value for all (rev-vdW-DF2 was 50% off, and misses). The worst was four times too high, in a perfect layer that left its fragments no free site, and 3 more layers gave no value. The 10 chances that a precursor reacts at a collision were 4.2 decades off, too high in 8, which misses, and is no better than guessing one value for all (rev-vdW-DF2 was 4.0 decades off, too high in 8, and misses). About half of those references are our estimates from the dose that saturates a face, whereas the calculation is for its best site. The 12 chances that H₂ or CH₄ reacts at a collision with a metal were 1.6 decades off, too high in 12, which passes (rev-vdW-DF2 was 1.0 decades off, too high in 10, and passes). The 43 full layers' densities were 27% off, which misses. On metals the outcome was right for 42 of 43 molecules that react on heating, and 18 of 27 that leave whole, which misses. Another 5 of its slowest cases hadn't ended. No rate was checked for a precursor of Mo, Ru or Hf, on a native oxide, or for any precursor on a layer. The hydroxylated Si₃N₄ slab isn't in its lowest form. The values here count from the slab as it was prepared, unless they say otherwise.", "definitions": "Energies are electronic ones, in eV, with no zero-point term. A binding energy, a top and a reaction energy count from the surface and the molecule apart, and are negative where they lie lower. A reaction's top is its highest saddle, or what stands in for one, and its products may lie higher still. Its barrier is that top above the whole molecule's bound state, as it's given. No barrier was searched between that state and the gas or a path's start, so the desorption barrier is taken as the binding's size. A reaction's values are those of the site where its path was followed, and its product may lie lower at another. A table of the fastest reaction's rates takes each method's own fastest at each temperature. But on a layer each reaction's way in from the gas was followed too, and gives the top where it's the harder step. A layer's loss counts from the intact layer, with any co-reactant apart. It's that of one of the better-held molecules, so a weaker one may go sooner, and the last ones later. A method that has no value for it is given r²SCAN+rVV10's in the fates. Those and the uptakes are a freshly dosed layer's, before any co-reactant. A star marks what is bound to the surface, and ·H a molecule or ligand that has taken up a hydrogen.", "rates": {"about": "Rates are by transition-state theory, from each named method's energies on r²SCAN+rVV10's structures, with a value for each temperature. The spread is the range of the methods' logarithms. rev-vdW-DF2 and optB88-vdW are close kin, so their agreement shows little. Gases are ideal, with their translation, rigid rotation, symmetry number and spin. Calculated vibrations are r²SCAN+rVV10's harmonic ones, of the whole molecule and of the surface's light atoms that it engages. A small imaginary one counts as real, and any under 50 cm⁻¹ is raised to that. Vibrations from the clean face are r²SCAN+rVV10's harmonic ones for the same sort of state without the inhibitor, so they leave out any entropy that crowding takes. Estimated vibrations come from a rule of ours, which turns a gas's rigid motions into soft vibrations and is fitted to calculated ones, so their prefactors are only typical ones. On 919 calculated states, most of them outside that fit, it misses the free energy's thermal part by 12% on average (about 13-fold in a rate at 280 °C), and by far more with bulky ligands, so it's shifted to match a like calculated state where there is one. Every site is taken to cover 0.2 nm², to match the calculated one, to ignore its neighbours and to trap each molecule that strikes it while it's empty. Desorption follows from that by detailed balance. “At once” marks a constant over kT/h, about 10¹³ s⁻¹, where this theory fails and no spread is given. A reaction's rate is how fast an unreacted site is converted for good, if that were its only reaction. A product can fall back until its by-product leaves, or until a further step uses it up, which is assumed to take a second. Only the time that a site spends unreacted is counted, so a rate can exceed that step's. A layer's group that leaves as a molecule counts as lost only once it's in the gas. An H atom that splits off an arriving molecule on a metal is assumed not to return. The rate includes the wait for a molecule, so it can't exceed the collisions, and methods that all reach that limit may still differ on the barrier. Tunnelling, other conformers and a weakly bound molecule's free gliding are left out, so the spread isn't the whole error. These are single steps on an ideal face, and not rates of growth.", "celsius": [150, 250, 350], "pressures_Pa": {"precursor": 10, "inhibitor": 100, "co-reactant": 100}}, "surfaces": {"Cu(111)": {"is": "bare Cu(111)", "work_function_eV": {"r²SCAN+rVV10": 4.93}}, "hydroxylated Si₃N₄": {"is": "β-Si₃N₄(0001) with 6.0 OH and 6.0 NH per nm²", "note": "The crystal's own narrow channels run straight through the slab, to its held back. Its lowest empty level lies at its back.", "slab's_band_edges_from_the_vacuum_eV": {"r²SCAN+rVV10": {"highest_filled": -6.61, "lowest_empty": -1.92}, "HSE06-D3(BJ)": {"highest_filled": -7.25, "lowest_empty": -2.17}}}}, "precursor_on_the_clean_surfaces": {"Cu(111)": {"cell": "0.88 nm², 64 atoms before the gas, 4×4 k-points and 510 eV", "whole_molecule": {"held_by": "4 bonds between its Hf and the face's Cu and 3 bonds between its Cl and the face's Cu", "shortest_distances_Å": {"its Hf to the face's Cu": 2.51, "its Cl to the face's Cu": 2.43}, "its_most_stretched_bond": "Hf–Cl, by 8%", "bader_charge_of_the_bound_molecule_e": -0.3, "binding_energy_eV": {"r²SCAN+rVV10": -1.24, "rev-vdW-DF2": -0.72, "optB88-vdW": -0.78, "spread": "0.52 eV (42%)"}, "vibrations": "calculated", "desorption": {"log10_prefactor_per_second_at_250_C": 16.5, "log10_rate_constant_per_second": {"r²SCAN+rVV10": [3.0, 5.6, 7.4], "rev-vdW-DF2": [9.2, 10.6, 11.6], "optB88-vdW": [8.5, 10.1, 11.1], "spread": [6.2, 5.0, 4.2]}}}, "fastest_reaction_by_r²SCAN+rVV10_at_250_C": {"equation": "HfCl₄ → HfCl₃* + Cl*", "doubts": ["Some of these results are doubtful; see the notes after them."], "sort": "scission of its Hf–Cl bond", "lengths_at_its_top_Å": {"Hf–Cl, parting": 2.95}, "bader_charge_of_the_gas's_atoms_at_its_end_e": -0.21, "reaction_energy_eV": {"r²SCAN+rVV10": -1.19, "rev-vdW-DF2": -0.71, "optB88-vdW": -0.77, "spread": "0.48 eV (40%)"}, "vibrations": "calculated", "log10_prefactor_per_second_at_250_C": 12.8, "notes_on_the_results": {"doubts": ["By r²SCAN+rVV10 at 250 °C its product mostly falls back, so its rate rests on the assumed further step, and would be higher if that is quicker, as when its parts move apart on the metal or one of them desorbs."]}}}, "hydroxylated Si₃N₄": {"cell": "1.50 nm², 150 atoms before the gas, 1×1 k-points and 540 eV", "doubts": ["Some of these results are doubtful; see the notes after them."], "whole_molecule": {"held_by": "1 bond between its Hf and the face's O and 4 hydrogen bonds between its Cl and the face's H", "shortest_distances_Å": {"its Hf to the face's O": 1.94, "its Cl to the face's H": 2.16}, "its_most_stretched_bond": "Hf–Cl, by 8%", "bader_charge_of_the_bound_molecule_e": -0.16, "binding_energy_eV": {"r²SCAN+rVV10": -1.52, "rev-vdW-DF2": -1.25, "optB88-vdW": -1.51, "HSE06-D3(BJ)": -1.66, "ωB97M-V": -1.65, "spread": "0.41 eV (27%)"}, "vibrations": "calculated", "desorption": {"log10_prefactor_per_second_at_250_C": 17.3, "log10_rate_constant_per_second": {"r²SCAN+rVV10": [0.6, 3.8, 5.9], "rev-vdW-DF2": [3.7, 6.3, 8.0], "optB88-vdW": [0.6, 3.8, 6.0], "HSE06-D3(BJ)": [-1.1, 2.4, 4.8], "ωB97M-V": [-1.1, 2.4, 4.8], "spread": [4.8, 3.9, 3.2]}}}, "fastest_reaction_by_r²SCAN+rVV10_at_250_C": {"equation": "O–H* + HfCl₄ → O–HfCl₃* + HCl", "doubts": ["Some of these results are doubtful; see the notes after them."], "sort": "exchange of its Cl with the face's O–H", "lengths_at_its_top_Å": {"O–H, parting": 1.01, "H–Cl, forming": 1.93, "Hf–O, forming": 2.29}, "reaction_energy_with_the_by_product_in_the_gas_eV": {"r²SCAN+rVV10": 0.27, "rev-vdW-DF2": 0.43, "optB88-vdW": 0.24, "HSE06-D3(BJ)": 0.17, "ωB97M-V": 0.06, "spread": "0.37 eV (137%)"}, "the_same_with_the_product_settled_to_a_lower_form_which_the_rates_do_not_use_eV": {"r²SCAN+rVV10": -0.07, "rev-vdW-DF2": -0.03, "optB88-vdW": -0.2, "HSE06-D3(BJ)": -0.26, "ωB97M-V": -0.2, "spread": "0.23 eV"}, "desorption_barrier_of_the_by_product_eV": {"r²SCAN+rVV10": 0.41, "rev-vdW-DF2": 0.35, "optB88-vdW": 0.41, "HSE06-D3(BJ)": 0.4, "ωB97M-V": 0.39, "spread": "0.06 eV (15%)"}, "vibrations": "calculated", "log10_prefactor_per_second_at_250_C": 12.3, "notes_on_the_results": {"doubts": ["Another proposed path, which might be lower, came to nothing in DFT.", "A path with a saddle 0.22 eV lower was passed over, for its poorer product or its other stages."]}}, "other_reactions": [{"equation": "N–H* + HfCl₄ → N–HfCl₃* + HCl", "doubts": ["Some of these results are doubtful; see the notes after them."], "r²SCAN+rVV10": {"reaction_energy_with_the_by_product_in_the_gas_eV": 0.58, "the_same_with_the_product_settled_to_a_lower_form_which_the_rates_do_not_use_eV": 0.41}, "notes_on_the_results": {"doubts": ["Another proposed path, which might be lower, came to nothing in DFT.", "A stretch of its way has no located saddle, and a higher one may lie there."]}}], "notes_on_the_results": {"doubts": ["One of the face's protons moved to, or well towards, another atom under the bound molecule. The binding includes that, and no barrier to it was searched for."]}}}, "inhibitor_on_the_clean_surfaces": {"Cu(111)": {"cell": "0.88 nm², 64 atoms before the gas, 4×4 k-points and 510 eV", "whole_molecule": {"held_by": "1 bond between its S and the face's Cu", "shortest_distances_Å": {"its S to the face's Cu": 2.34}, "bader_charge_of_the_bound_molecule_e": 0.05, "binding_energy_eV": {"r²SCAN+rVV10": -1.14, "rev-vdW-DF2": -0.9, "optB88-vdW": -1.0, "spread": "0.24 eV (21%)"}, "vibrations": "calculated", "desorption": {"log10_prefactor_per_second_at_250_C": 17.3, "log10_rate_constant_per_second": {"r²SCAN+rVV10": [4.6, 7.0, 8.7], "rev-vdW-DF2": [7.4, 9.3, 10.6], "optB88-vdW": [6.3, 8.4, 9.9], "spread": [2.8, 2.3, 1.9]}}}, "fastest_reaction_by_r²SCAN+rVV10_at_250_C": {"equation": "BuSH → SBu* + H*, by S–H scission", "doubts": ["Some of these results are doubtful; see the notes after them."], "sort": "scission of its S–H bond", "lengths_at_its_top_Å": {"S–H, parting": 1.67}, "bader_charge_of_the_gas's_atoms_at_its_end_e": -0.68, "reaction_energy_eV": {"r²SCAN+rVV10": -1.89, "rev-vdW-DF2": -1.42, "optB88-vdW": -1.44, "spread": "0.47 eV (25%)"}, "vibrations": "calculated", "log10_prefactor_per_second_at_250_C": 13.1, "notes_on_the_results": {"doubts": ["Its reaction energy is that of a lower form of the product, to which no way was calculated."]}}, "other_reactions": [{"equation": "BuSH → SH* + C₄H₉*", "doubts": ["Some of these results are doubtful; see the notes after them."], "r²SCAN+rVV10": {"reaction_energy_eV": -1.34}, "notes_on_the_results": {"doubts": ["At 250 °C its product mostly falls back.", "Its reaction energy is that of a lower form of the product, to which no way was calculated."]}}]}, "hydroxylated Si₃N₄": {"cell": "1.50 nm², 150 atoms before the gas, 1×1 k-points and 540 eV", "whole_molecule": {"held_by": "1 hydrogen bond between its S and the face's H", "shortest_distances_Å": {"its S to the face's H": 2.36}, "bader_charge_of_the_bound_molecule_e": 0.05, "binding_energy_eV": {"r²SCAN+rVV10": -0.62, "rev-vdW-DF2": -0.54, "optB88-vdW": -0.71, "HSE06-D3(BJ)": -0.64, "ωB97M-V": -0.65, "spread": "0.17 eV (27%)"}, "vibrations": "calculated", "desorption": {"log10_prefactor_per_second_at_250_C": 17.0, "log10_rate_constant_per_second": {"r²SCAN+rVV10": [11.0, 12.1, 12.9], "rev-vdW-DF2": [11.9, 12.9, "at once"], "optB88-vdW": [9.9, 11.2, 12.2], "HSE06-D3(BJ)": [10.7, 11.9, 12.7], "ωB97M-V": [10.6, 11.9, 12.7], "spread": [2.0, 1.7, null]}}}, "fastest_reaction_by_r²SCAN+rVV10_at_250_C": {"equation": "OH* + BuSH → SBu* + H₂O", "sort": "condensation of its S–H with the face's O–H group", "lengths_at_its_top_Å": {"S–H, parting": 1.95, "Si–O, parting": 1.85, "H–O, forming": 1.02, "Si–S, forming": 2.78}, "reaction_energy_with_the_by_product_in_the_gas_eV": {"r²SCAN+rVV10": 0.8, "rev-vdW-DF2": 0.76, "optB88-vdW": 0.66, "HSE06-D3(BJ)": 0.6, "ωB97M-V": 0.73, "spread": "0.20 eV (25%)"}, "the_same_with_the_product_settled_to_a_lower_form_which_the_rates_do_not_use_eV": {"r²SCAN+rVV10": 0.4, "rev-vdW-DF2": 0.33, "optB88-vdW": 0.26, "HSE06-D3(BJ)": 0.19, "ωB97M-V": 0.34, "spread": "0.21 eV (53%)"}, "desorption_barrier_of_the_by_product_eV": {"r²SCAN+rVV10": 0.49, "rev-vdW-DF2": 0.44, "optB88-vdW": 0.48, "HSE06-D3(BJ)": 0.43, "ωB97M-V": 0.43, "spread": "0.06 eV (12%)"}, "vibrations": "calculated", "log10_prefactor_per_second_at_250_C": 11.1}, "other_reactions": [{"equation": "BuSH → SBu* + H*, by S–H scission, opening one of the face's Si–N bonds", "doubts": ["Some of these results are doubtful; see the notes after them."], "r²SCAN+rVV10": {"reaction_energy_eV": 1.03}, "notes_on_the_results": {"doubts": ["At 250 °C its product mostly falls back.", "A stretch of its way has no located saddle, and a higher one may lie there.", "One of its bonds parts where no saddle was located, so its saddle is that of another stage.", "A path with a saddle 0.13 eV lower was passed over, for its poorer product or its other stages."]}}]}}, "inhibitor_layers": {"Cu(111)": {"form": "a layer of C₄H₉S from BuSH, held by S–Cu bonds (BuSH → C₄H₉S* + ½ H₂)", "molecules_in_the_cell": 9, "molecules_per_nm2": 6.1, "height_Å": 7.9, "bonds_to_the_face": {"S–Cu": {"for_each_molecule": 3.0, "mean_Å": 2.31}}, "share_of_the_face_hidden_from_above": 0.97, "widest_opening_from_above_Å": 0.4, "widest_opening_with_one_missing_Å": 2.2, "energy_of_adding_the_first_eV": {"r²SCAN+rVV10": -1.59, "rev-vdW-DF2": -1.2, "optB88-vdW": -1.23, "spread": "0.39 eV (25%)"}, "loss_by_heat": {"equation": "C₄H₉S* → C₄H₉* + S*", "doubts": ["Some of these results are doubtful; see the notes after them."], "reaction_energy_eV": {"r²SCAN+rVV10": 1.39, "rev-vdW-DF2": 1.29, "optB88-vdW": 1.25, "spread": "0.14 eV (10%)"}, "vibrations": "calculated and estimated", "log10_rate_of_crossing_its_top_per_molecule_per_second": {"r²SCAN+rVV10": [-5.1, -1.6, 0.7], "rev-vdW-DF2": [-3.7, -0.5, 1.7], "optB88-vdW": [-3.4, -0.3, 1.9], "spread": [1.7, 1.3, 1.2]}, "notes_on_the_results": {"doubts": ["By r²SCAN+rVV10 at 250 °C its product mostly falls back, so its rate of crossing is an upper limit on its decomposing by this path.", "In C₄H₉S* → C₄H₉* + S* nothing was followed to the gas. Its products lie where the path ended, which may be far above their lowest places. So the molecule may decompose nearly as fast as it crosses that top."]}}, "loss_by_H₂O": {"equation": "C₄H₉S* + H₂O → BuSH + OH*", "doubts": ["Some of these results are doubtful; see the notes after them."], "reaction_energy_with_the_by_product_in_the_gas_eV": {"r²SCAN+rVV10": 1.75, "rev-vdW-DF2": 1.65, "optB88-vdW": 1.76, "spread": "0.11 eV (6%)"}, "the_same_with_the_product_settled_to_a_lower_form_which_the_rates_do_not_use_eV": {"r²SCAN+rVV10": 1.51, "rev-vdW-DF2": 1.42, "optB88-vdW": 1.52, "spread": "0.10 eV (7%)"}, "vibrations": "calculated", "notes_on_the_results": {"doubts": ["A stretch of its way has no located saddle, and a higher one may lie there.", "This is of H₂O's binding. No bound state of the whole molecule was found."]}}}, "hydroxylated Si₃N₄": {"no_layer": "No layer was built, since by r²SCAN+rVV10 the whole molecule leaves within a second even at 100 °C, and no reaction that was found would leave a lasting product within an hour at 1 kPa and up to 400 °C."}}, "precursor_on_a_full_layer": {"Cu(111)": {"note": "These take the layer as given, though r²SCAN+rVV10 doesn't show it to stay at 350 °C.", "cell": "1.48 nm², with 234 atoms in the slab and its layer, 2×2 k-points and a cutoff of 510 eV", "whole_molecule": {"held_by": "no bond or hydrogen bond, going by distances", "shortest_distances_Å": {"its Hf to an inhibitor's H": 2.91}, "height_of_its_Hf_above_the_undisturbed_layer's_highest_heavy_atom_Å": 3.7, "bader_charge_of_the_bound_molecule_e": -0.02, "binding_energy_eV": {"r²SCAN+rVV10": -0.3, "rev-vdW-DF2": -0.29, "optB88-vdW": -0.44, "spread": "0.15 eV (50%)"}, "vibrations": "estimated", "desorption": {"log10_rate_constant_per_second": {"r²SCAN+rVV10": ["at once", "at once", "at once"], "rev-vdW-DF2": ["at once", "at once", "at once"], "optB88-vdW": [12.5, "at once", "at once"]}}}, "fastest_reaction_by_r²SCAN+rVV10_at_250_C": {"equation": "HfCl₄ → HfCl₃* + Cl*", "doubts": ["Its way in between the inhibitors wasn't followed all the way from the gas, and may have a higher point.", "Some of these results are doubtful; see the notes after them."], "sort": "scission of its Hf–Cl bond", "lengths_at_its_top_Å": {"Hf–Cl, parting": 3.44}, "vibrations": "from the clean face and estimated", "log10_prefactor_per_second_at_250_C": 12.7, "notes_on_the_results": {"doubts": ["Its product is a neutral HfC₄H₉SCl₃ with no bond to the face or the layer, which could desorb. That wasn't calculated, so its rate isn't that of anything's staying, and leaves out any escape before that product falls back.", "The search moved inhibitors by up to 2.3 Å across the face, and the energies include that. No barrier to those moves was calculated, so the layer may block more than this shows.", "Other bonds changed too, or an inhibitor was pushed up, and the energies include that."]}}}}, "precursor_on_a_layer_with_one_molecule_missing": {"Cu(111)": {"note": "These take the layer as given, though r²SCAN+rVV10 doesn't show it to stay at 350 °C.", "cell": "1.48 nm², with 220 atoms in the slab and its layer, 2×2 k-points and a cutoff of 510 eV", "not_searched": ["The products of scission of its Hf–Cl bond didn't keep their bonds as DFT relaxed them."], "whole_molecule": {"held_by": "no bond or hydrogen bond, going by distances", "shortest_distances_Å": {"its Hf to an inhibitor's H": 3.04}, "height_of_its_Hf_above_the_undisturbed_layer's_highest_heavy_atom_Å": 1.5, "bader_charge_of_the_bound_molecule_e": 0.01, "binding_energy_eV": {"r²SCAN+rVV10": -0.52, "rev-vdW-DF2": -0.45, "optB88-vdW": -0.69, "spread": "0.24 eV (46%)"}, "vibrations": "estimated", "desorption": {"log10_prefactor_per_second_at_250_C": 16.5, "log10_rate_constant_per_second": {"r²SCAN+rVV10": [11.6, 12.6, "at once"], "rev-vdW-DF2": [12.4, "at once", "at once"], "optB88-vdW": [9.6, 10.9, 11.8], "spread": [2.8, null, null]}}}}}, "comparison": {"about": "These are calculated steps on ideal slabs, and no forecast of whether or where a film grows, even where the methods agree. A rule that we built on such steps called 22 of 50 published cases of selective deposition rightly (44%), where always saying “no selectivity” gets 25. What follows comes from the same states as the rates above. The precursor's uptake is how often an empty site gains it for at least a second. Where the bound molecule stays that long, every collision is assumed to count, less any that a calculated saddle before that state turns back. Otherwise it's the collisions times the chance of its likeliest reaction that leaves its central atom there. It has a range where a product can fall back or carry that atom off, or where the whole molecule, if it ignored its neighbours, would fill most sites but leaves within a second, as the further step that uses that state up takes a second or no time. Where r²SCAN+rVV10 has a by-product leave within that second, its calculated exit is the further step, and gives no range. By our own criterion the inhibitor stays where a lone molecule takes the layer's form within 100 s at 100 Pa, and then can't return to the gas within a second. A form that loses an H to a metal, or an acidic one to a bare metallic nitride's N or a metal's adsorbed O (whose hop to the metal is assumed), stays instead unless it's over 0.2 eV uphill in free energy, with that H adsorbed or gone as H₂ at 0.1 Pa, and always where we lack the H's energy. The layer is then taken to be complete, unless heat removes one of its molecules, or takes one over the top of a scission on a metal (other than a β hydrogen's), within a second, which may only thin it, and the precursor then has no rate. Nor has it where a form that wouldn't last crosses such a top, or loses one of two fragments other than H, sooner than it returns to the gas. Otherwise, where no form stays the surface is taken to be clean, though a few molecules may still break there, and where only another form does, whose layer wasn't calculated, the precursor has no rate. A layer is full by our own cut-off on what a further molecule gains, and a missing molecule's site is as it was before the inhibitor came. Further bonds, cross-links and reactions of a molecule's leftover ligands are left out, and only a few sorts of loss were searched. A form that has given off a by-product is assumed not to return, though on a hydroxylated oxide it might, by taking a neighbouring OH's proton.", "the_inhibitor's_fate": {"Cu(111)": {"r²SCAN+rVV10": ["stays", "stays", "may decompose"], "rev-vdW-DF2": ["stays", "stays", "may decompose"], "optB88-vdW": ["stays", "stays", "thins or decomposes"]}, "hydroxylated Si₃N₄": {"r²SCAN+rVV10": ["reacts too slowly to stay", "reacts too slowly to stay", "reacts too slowly to stay"], "rev-vdW-DF2": ["reacts too slowly to stay", "reacts too slowly to stay", "reacts too slowly to stay"], "optB88-vdW": ["reacts too slowly to stay", "reacts too slowly to stay", "reacts too slowly to stay"], "HSE06-D3(BJ)": ["reacts too slowly to stay", "reacts too slowly to stay", "reacts too slowly to stay"], "ωB97M-V": ["reacts too slowly to stay", "reacts too slowly to stay", "reacts too slowly to stay"]}}, "log10_of_the_precursor's_uptake_on_Cu(111)_over_that_on_hydroxylated Si₃N₄": {"without the inhibitor": {"r²SCAN+rVV10": ["-3.0 to 6.8", "-5.5 to 6.5", "-0.9 to 6.2"], "rev-vdW-DF2": ["-8.8 to 9.2", "-1.8 to 8.4", "-3.3 to 7.7"], "optB88-vdW": ["-8.1 to 6.5", "-9.6 to 6.2", "-4.6 to 6.0"], "spread": [5.8, 7.8, 3.7]}}, "at_250_C": {"the inhibitor": "By r²SCAN+rVV10, on Cu(111) the inhibitor stays, and on hydroxylated Si₃N₄ it reacts too slowly to stay. On Cu(111) heat breaks up a better-held molecule of the layer in very roughly 10^2 s (C₄H₉S* → C₄H₉* + S*, +1.4 eV), though its fragments lie so high, where its path ended, that they would nearly always rejoin. What that leaves can differ from the calculated gap.", "without the inhibitor": "By r²SCAN+rVV10, on Cu(111) the precursor is taken up by reacting (HfCl₄ → HfCl₃* + Cl*), at about 10^-1 s⁻¹, or at about 10^4 s⁻¹ if that product, which can fall back, is used up at once. On hydroxylated Si₃N₄ the precursor is taken up by reacting (O–H* + HfCl₄ → O–HfCl₃* + HCl), at about 10^-2 s⁻¹, or at about 10^4 s⁻¹ if the whole molecule, which fills most sites but leaves within a second, is used up at once. On hydroxylated Si₃N₄ that reaction may have an easier way than the one that is given, so the rate may be too low. Its calculated uptake is left undecided between the two by all 3 methods."}}, "run_times": {"about": "Measured hours of all the calculations that this pair draws on, most of which other records share. A card is a GPU.", "programs": ["dft", "dft", "PET-MAD-S 1.6.0", "dft-python", "simple-dftd3 1.7"], "r²SCAN+rVV10": {"core_hours": 1071.0}, "rev-vdW-DF2": {"core_hours": 176.16}, "optB88-vdW": {"core_hours": 178.1}, "HSE06-D3(BJ)": {"core_hours": 1.44, "card_hours": 0.1}, "ωB97M-V": {"core_hours": 5.59, "card_hours": 0.23}, "searches, and other runs": {"core_hours": 913.96, "card_hours": 0.23}}}